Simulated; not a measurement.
{"formula": "LiSmO2", "space_group": "P2_1/c", "property": "Bader charges", "method": {"name": "r²SCAN, with Bader's analysis of the density", "program": "our DFT code", "known_error": "In our tests on ten compounds of lanthanides with 4f in the core, our DFT code's charge on the lanthanide was 0.03 to 0.08 e higher than VASP's, and no other element's differed by more."}, "notes": ["A Bader charge is not an oxidation state: in a salt it's usually smaller, and in an alloy it also counts how the atoms share the space.", "Our own script averages the atoms' charges, and gives any maximum of the density on a bond between two like atoms of a non-metal or metalloid to those atoms.", "The remaining notes are on the crystal's structure and ground state.", "Sm is calculated as trivalent, with its 4f electrons held in the core, so their moment and levels are left out. Its PAW file is pslibrary's, regenerated with an added f projector that was set by agreement with VASP.", "Sm's empty 4f level may really lie below the conduction band, and narrow the gap.", "The gap in r²SCAN is usually too narrow, unless a real 4f level lies inside it."], "caution": "The crystal's structure or ground state is in some doubt; see the notes after the results.", "structure": {"cell": {"a": 5.686, "b": 5.995, "c": 5.675, "beta": 102.68}, "sites": [["Li", "4e", 0.1629, 0.1394, 0.1775], ["Sm", "4e", 0.2985, 0.5699, 0.1959], ["O", "4e", 0.072, 0.6331, 0.7956], ["O", "4e", 0.4143, 0.2387, 0.9835]], "relaxed_in": "r²SCAN", "starting_structure": "a calculated one from the Materials Project"}, "values": {"mean_charges_e": {"Li": 0.88, "Sm": 2.12, "O": -1.5}, "mean_basin_volumes_Å3": {"Li": 2.9, "Sm": 15.1, "O": 14.6}}, "ground_state": {"method": "r²SCAN", "program": "our DFT code", "energy_above_hull_meV_per_atom": 0, "magnetic_order_without_4f_moments": "none"}, "notes_on_the_results": {"notes": ["The remaining notes are on the crystal's structure and ground state.", "Only estimates put some other structures of this formula higher, so one may still be lower. They rest partly on a stored DFT result in VASP's r²SCAN, shifted by a fit to the scale of our DFT code's r²SCAN, and partly on a structure that a learned potential relaxed, and DFT didn't."]}, "run_times": {"this_property": ["Our DFT code, r²SCAN single point with Bader charges (16 atoms, 224 k-points): 8 s on 16 vCPUs (AMD EPYC)."]}}